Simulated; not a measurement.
{"formula": "Ga7AlSb8", "space_group": "F-43m", "property": "surface energy and band edges", "of": {"face": "(1 1 0)", "terminations": ["Ga3AlSb4, with Ga4Sb4 at 2.16 Å beneath it as cut", "Ga4Sb4, with Ga3AlSb4 at 2.16 Å beneath it as cut"]}, "method": {"name": "r²SCAN+rVV10 on a slab, with HSE06 for the band edges that are marked so", "program": "dft", "known_error": "In our tests on ten faces, ionisation energies were on average 0.4 eV off in HSE06 and 0.8 in r²SCAN, and up to 1.1 and 1.7 too low (MgO), and seven faces' affinities 0.3 and 0.4 eV off on average, and up to 0.9 and 1.2; the surface energy is untested."}, "notes": ["The cut breaks 6.6 Ga–Sb (2.64 to 2.65 Å) and 0.9 Al–Sb (2.65 Å) bonds per nm², for the two new faces together.", "The slab's two sides differ, so its energy and stress are their means, and any pair of numbers is in the order of the terminations.", "The slab is bare and stoichiometric. A learned potential (PET-OMat) chose its cut and starting positions, from which r²SCAN+rVV10 relaxed it, with its middle held. A reconstruction may have been missed.", "The remaining notes are on the crystal's structure and ground state.", "Without spin–orbit coupling, a narrow gap in r²SCAN+rVV10 of a compound of Sb, Te, Hg or Tl can be too wide as well as too narrow.", "With spin–orbit coupling a gap in r²SCAN+rVV10 is usually too narrow, so it needn't be nearer the real one than the gap without."], "structure": {"cell": {"a": 12.222}, "sites": [["Ga", "4a", 0, 0, 0], ["Ga", "24g", 0.0002, 0.25, 0.25], ["Al", "4b", 0.5, 0.5, 0.5], ["Sb", "16e", 0.3746, 0.3746, 0.3746], ["Sb", "16e", 0.875, 0.875, 0.875]], "relaxed_in": "r²SCAN+rVV10", "starting_structure": "an ordered model of a disordered alloy, made by putting other elements into a structure from the Materials Project or the Crystallography Open Database and relaxing it with the learned potential PET-OMat", "slab": {"atoms": 80, "thickness_A": 21.6, "surface_cell": {"a": 8.64, "b": 12.22, "gamma": 90.0}}}, "values": {"mean_surface_energy_J_per_m2": 0.7, "ionisation_energy_eV": [4.71, 4.72], "electron_affinity_eV": [4.13, 4.14], "ionisation_energy_hse06_eV": [4.84, 4.85], "electron_affinity_hse06_eV": [3.91, 3.92], "mean_tensile_surface_stress_averaged_over_directions_N_per_m": 0.5, "outer_atoms_move_out_from_slab_middle_A": [{"Ga": -0.5, "Al": -0.48, "Sb": 0.28}, {"Sb": 0.28, "Ga": -0.5}]}, "ground_state": {"method": "r²SCAN+rVV10", "program": "dft", "energy_above_hull_meV_per_atom": 1, "magnetic_order": "none"}, "notes_on_the_results": {"notes": ["The values leave out spin–orbit coupling, which takes the crystal's gap from 0.58 to 0.37 eV, and can move both band edges."]}, "run_times": {"this_property": ["The learned potential PET-OMat, first guess at the structure, which DFT may not use (16 atoms): 10 s on 4 vCPUs (AMD EPYC).", "The learned potential PET-OMat, screening and relaxations of candidate slabs, 4 runs (at most 128 atoms): from 62 s (1 face) to 3.8 min (7 faces) on 16 vCPUs (AMD EPYC), summing to 7.8 min.", "r²SCAN+rVV10 single point, 14 runs: from 15 s (32 atoms, 16 k-points, cell with vacuum) to 6.0 min (80 atoms, 28 k-points, cell with vacuum) on 16 vCPUs (AMD EPYC), summing to 27 min.", "r²SCAN+rVV10 single point, 5 runs: from 22 s (32 atoms, 4 k-points, cell with vacuum) to 2.7 min (16 atoms, 80 k-points) on 4 vCPUs, summing to 6.0 min.", "r²SCAN+rVV10 relaxation in a fixed cell, 4 runs (cell with vacuum): from 26 s (32 atoms, 9 k-points, 5 steps) to 1.7 min (80 atoms, 6 k-points, 5 steps) on 16 vCPUs, summing to 3.5 min.", "r²SCAN+rVV10 single point with band energies, 2 runs (cell with vacuum): 49 s (48 atoms, 16 k-points, bands at 11 k-points) and 3.7 min (80 atoms, 12 k-points, bands at 14 k-points) on 16 vCPUs (AMD EPYC).", "r²SCAN+rVV10 single point with band energies (16 atoms, 4×4×4 k-mesh, bands at 1 k-point): 14 s on 4 vCPUs (AMD EPYC).", "HSE06 single point with band energies (16 atoms, 4×4×4 k-mesh, bands at 1 k-point): 1.8 min on 16 vCPUs (AMD EPYC).", "HSE06 single point, 2 runs (4 k-points, cell with vacuum): 10 min (32 atoms) and 2.1 h (48 atoms) on 16 vCPUs.", "Together these used 49 vCPU-hours.", "These runs were for 5 cuts of its faces together."]}}